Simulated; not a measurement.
{"formula": "Ta2Pd3Se8", "space_group": "Pbam", "property": "point defect", "of": {"defect": "interstitial Pd"}, "method": {"name": "r²SCAN supercell at one k-point, searched from several starting structures in PBEsol, corrected for its size, and set against HSE06's band edges", "program": "VASP 6.6.1, with our DFT code for the band edges and the permittivity, and pydefect 0.10.1 for the correction"}, "notes": ["Charges from +4 to 0 were calculated, in a supercell of 78 atoms whose images lie 10.7 Å apart. There, at one mean-value k-point, away from Γ, VASP relaxed eleven defect structures with PBEsol, and then, with r²SCAN, the best at each charge that the defect held. A relaxation stops, often at its first step in the second functional, once it is predicted to gain under 4 meV more in the first or 8 meV in the second, and that gain is counted. One that runs out of steps may have up to 50 meV left. The size correction (after Kumagai and Oba) uses a static permittivity of 11.5 to 17.7 by axis.", "Each charge's spin was chosen at a k-point that splits degenerate levels, and in PBEsol unless another came close there, so a higher one may be the true one. Only its likeliest places were calculated, so a lower one may have been missed. Only the nearest neighbours are listed, so longer bonds may be left out."], "caution": "Some of these results are doubtful; see the notes after them.", "structure": {"cell": {"a": 11.053, "b": 15.456, "c": 3.583}, "sites": [["Pd", "2a", 0, 0, 0], ["Pd", "4g", 0.1406, 0.2782, 0], ["Ta", "4h", 0.2007, 0.8769, 0.5], ["Se", "4g", 0.0322, 0.8434, 0], ["Se", "4g", 0.2223, 0.9996, 0], ["Se", "4h", 0.0679, 0.3759, 0.5], ["Se", "4h", 0.2334, 0.7134, 0.5]], "relaxed_in": "r²SCAN", "starting_structure": "a calculated one from the Materials Project"}, "values": {"host_band_gap_eV": 1.24, "stable_charges": [1, 0], "further_charges_may_be_stable": true, "transition_levels": [{"charges": "+1/0", "above_valence_band_eV": 0.21, "below_conduction_band_eV": 1.02}], "formation_energy_with_fermi_level_at_valence_band_top_eV": {"+1": 0.42, "0": 0.64}, "formation_energy_with_fermi_level_in_mid_gap_eV": 0.64, "growth_for_these_energies": {"favours_the_defect": "most", "chemical_potentials_from_elements_at_0_K_eV": {"Pd": -0.14}, "in_equilibrium_with": ["solid Pd₁₇Se₁₅ from the Materials Project", "solid TaPd₈ from OQMD"]}, "opposite_growth": {"chemical_potentials_from_elements_at_0_K_eV": {"Pd": -1.08}, "in_equilibrium_with": ["elemental Se", "solid Ta₂PdSe₆ from the Materials Project"], "adds_to_formation_energy_eV": 0.95}, "unpaired_electrons": {"+1": 1, "0": 0}}, "ground_state": {"method": "r²SCAN", "program": "our DFT code", "energy_above_hull_meV_per_atom": 0, "magnetic_order": "none"}, "notes_on_the_results": {"notes": ["Aligned by the mean electrostatic potential, HSE06's valence-band top lies 0.27 eV below r²SCAN's, and its conduction-band bottom 0.18 eV above r²SCAN's, whose gap is 0.79 eV with the supercell's settings. These values leave out spin–orbit coupling, which narrows the ground state's gap by 0.02 eV. Unless it is said below, a deep level stays put while those edges move, so its depth changes by that edge's shift.", "At a charge of +1 the hole has a wide orbital made of the band's own states, so that hole's energy is counted from the valence-band top, and moves with it from r²SCAN to HSE06.", "At a charge of +1, with one unpaired electron and 41% of the atoms' spin on one Pd, it has 5 Se at 2.52 to 2.80 Å and 1 Pd at 2.90 Å. At a charge of 0, it has 5 Se at 2.50 to 2.79 Å and 1 Pd at 2.92 Å.", "From its element at 0 K, whatever else that would form, it costs 0.14 eV less.", "The following capture's numbers are only for information, and aren't settled, since a carrier has a wide orbital, which so small a cell confines. At a charge of +1 the defect can capture an electron from the conduction-band bottom, which frees 1.02 eV. The atoms then move, by 2.0 amu^½ Å in mass-weighted distance, and give 0.07 eV to phonons, so the emission peaks at 0.96 eV. They relax too little within the cell for the phonons' energy to be told from noise, but by a classical estimate the band is 0.14 eV wide at half its height at 300 K. As it came, that energy is 17 meV, for a Huang–Rhys factor of 4.0, which is only for information. The two states' parabolas cross 3.5 eV up, which is the classical barrier to capture without light. Any error in HSE06's gap passes into these energies.", "Where Pd has a partly filled d or f shell, its levels are less sure, since r²SCAN misplaces such a shell. This method has missed carriers that trap themselves on low-spin Co in its oxides, so it may miss one on Pd here, and a level near a band edge may in truth be deeper. No run was made at a negative charge, since the search stops where PBEsol shows no level of the defect's own for more electrons, so such a state isn't ruled out. Not every starting structure settled in the search for a distortion that traps an electron at a charge of +2, so a lower state at a charge of +1 may have been missed.", "With the Fermi level at the valence-band top, the formation energy is 0.63 eV at a charge of +2. By these runs that charge is never stable, and in a larger cell the defect may not keep it.", "The remaining notes are on the crystal's structure and ground state.", "At its size, the gap in r²SCAN is typically 20 to 40% too narrow, by our tests, and can be under half the real one."], "on_the_method": {"known_error": "This sort of defect wasn't checked systematically, but donors' levels deeper than 0.1 eV were 0.4 eV from measured ones on average, and anion vacancies' 0.6 eV; formation energies were 0.5 eV off for Schottky and Frenkel pairs, nearly all in halides, and a like calculation of neutral oxygen vacancies was 0.8 eV off."}}, "run_times": {"this_property": ["Our DFT code, r²SCAN single point (26 atoms, 20 k-points): 28 s on 4 vCPUs (AMD EPYC).", "Our DFT code, HSE06 single point with band energies (26 atoms, 24 k-points, bands at 5 k-points): 6.0 min on 32 vCPUs (AMD EPYC).", "Our DFT code, HSE06 single point (26 atoms, 24 k-points): 4.1 min on 32 vCPUs (AMD EPYC).", "Our DFT code, r²SCAN single point with band energies (26 atoms, 32 k-points, bands at 4 k-points): 44 s on 4 vCPUs (AMD EPYC).", "Our DFT code, r²SCAN DFPT Γ-point phonons, permittivity and Born charges with their ground state (26 atoms, 40 k-points, 144-point k-mesh for the density and further k-points of its own for the field's response): 18 s on one H100 GPU.", "pydefect, finite-size charge corrections, 11 runs: 2 to 3 s each on 4 vCPUs (Intel Xeon), summing to 23 s.", "Its runs, timed or not, include those on the perfect crystal, and any on an element, but not those behind its hull of competing phases."]}}